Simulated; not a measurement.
{"formula": "Lu2CCl2", "space_group": "R-3m", "property": "refractive index and optical absorption", "method": {"name": "r²SCAN+rVV10 by independent particles, moved to HSE06's gap, without excitons, local fields, phonons or spin–orbit coupling", "program": "dft", "known_error": "In our tests on 54 crystals with direct gaps over 1.2 eV, it missed the refractive index measured below the gap by 3% on average, while Abbe numbers were about a quarter too high, and absorption near the edge was often only half the measured."}, "notes": ["Local fields would lower the index and the absorption most for light polarised perpendicular to its layers. In our tests on four layered semiconductors, that index less the one within the layers was 0.2 to 0.6 too high, so a large birefringence may be half the real one, and a small one many times too small or of the wrong sign.", "The onsets share the error of HSE06's gap. In our tests on 150 semiconductors to which it gave 1 to 4 eV, HSE06 missed the measured gap by 0.3 eV on average, and was up to about 1 eV too narrow in ionic ones.", "Coordinates of k are in the reciprocal axes of the conventional cell.", "The remaining notes are on the crystal's structure and ground state.", "The gap in r²SCAN+rVV10 is typically 20 to 30% too narrow, by our tests."], "structure": {"cell": {"a": 3.577, "c": 27.098}, "sites": [["Lu", "6c", 0, 0, 0.3809], ["C", "3a", 0, 0, 0], ["Cl", "6c", 0, 0, 0.2223]], "relaxed_in": "r²SCAN+rVV10", "starting_structure": "a calculated one from the Materials Project"}, "values": {"refractive_index_at_long_wavelengths": 2.56, "electronic_permittivity": 6.55, "refractive_index_at_589_nm": 2.77, "refractive_index_at_589_nm_by_polarisation": {"across c": 2.95, "along c": 2.55}, "birefringence_at_long_wavelengths": 0.335, "birefringence_at_589_nm": 0.396, "abbe_number": null, "onset_of_direct_absorption_at_1_per_μm_eV": 1.85, "onset_above_band_gap_eV": 0.15, "onset_of_direct_absorption_at_10_per_μm_eV": 1.87, "direct_absorption_at_589_nm_per_μm": 21, "efficiency_of_an_ideal_solar_cell_0.5_μm_thick_by_direct_absorption_percent": 23.4}, "ground_state": {"method": "r²SCAN+rVV10", "program": "dft", "energy_above_hull_meV_per_atom": 0, "magnetic_order": "none"}, "notes_on_the_results": {"notes": ["Every transition is moved up by 0.54 eV, which makes the least direct gap 1.85 eV, as in HSE06. The band gap in HSE06 is 1.70 eV, and without phonons nothing is absorbed between the two.", "The transition across r²SCAN+rVV10's least direct gap, at the zone-boundary point k = (0.5, 0, 0.5), is allowed: its Kane energy 2|p|²/m is 1.48 eV, as a mean over polarisations (2.2 across c and 0.00 along c).", "Some polarisation reaches 1 per μm at 1.85 eV, and at 2.27 eV all of them do, a spread of 0.42 eV. By axis, it is first reached at 1.85 eV across c and 2.27 eV along c.", "Up to 9 eV, the mean ε₂, smoothed, has peaks of 5.8 at 2.0 eV, 3.9 at 3.6 eV and 5.6 at 7.5 eV.", "Light of 589 nm lies above the direct gap, so the index there is the real part of a complex one, which we haven't tested and which can change fast with the wavelength. The mean index doesn't rise from 656 nm to 486, where it is 3.78 and 2.39, so it has no Abbe number.", "Sunlight (AM1.5G) offers 22.5 mA/cm² above the band gap of 1.70 eV, of which a film 500 nm thick on a mirror, with no reflection at its front, absorbs 18.3 by direct transitions. With only the radiative loss of a perfect absorber with that gap, a film's efficiency would be 23.4%."]}, "run_times": {"this_property": ["HSE06 single point with band energies (5 atoms, 169 k-points, bands at 5 k-points): 22 s on 16 vCPUs (Intel Xeon).", "r²SCAN+rVV10 single point with independent-particle optics, 2 runs (5 atoms, 169 k-points): 11 s (1 k-point for the optics, 18 empty bands) and 4.9 min (30 empty bands) on 4 vCPUs (AMD EPYC).", "Together these used 26 vCPU-minutes."]}}